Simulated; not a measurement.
{"formula": "HfTi2NiPd3As4", "space_group": "Pm", "property": "Bader charges", "method": {"name": "r²SCAN, with Bader's analysis of the density", "program": "our DFT code", "known_error": "In our tests on over 100 crystals, our DFT code's and VASP's mean charges of an element differed by 0.01 e in the median, and by about 0.3 e at most, in perchlorates, where our DFT code's match a calculation with all the electrons."}, "notes": ["Sites are numbered by element in the order of the structure's list, and are given only where an element's atoms differ by 0.05 e or more.", "A Bader charge is not an oxidation state: in a salt it's usually smaller, and in an alloy it also counts how the atoms share the space.", "Our own script averages the atoms' charges, and gives any maximum of the density on a bond between two like atoms of a non-metal or metalloid to those atoms.", "Electrons between the atoms, as in an electride, count as an atom's unless the density has a maximum there.", "The values leave out spin–orbit coupling."], "values": {"mean_charges_e": {"Hf": 1.79, "Ti": 1.45, "Ni": -0.13, "Pd": -0.44, "As": -0.81}, "charges_of_unlike_sites_e": {"Pd1": -0.5, "Pd2": -0.36, "Pd3": -0.45, "As1": -0.89, "As2": -0.97, "As3": -0.88, "As4": -0.5}, "mean_basin_volumes_Å3": {"Hf": 13.5, "Ti": 10.4, "Ni": 12.9, "Pd": 18.0, "As": 20.2}}, "structure": {"cell": {"a": 6.348, "b": 3.791, "c": 7.567, "beta": 91.79}, "sites": [["Hf", "1a", 0, 0, 0], ["Ti", "1b", 0.0798, 0.5, 0.3756], ["Ti", "1b", 0.5718, 0.5, 0.4933], ["Ni", "1a", 0.3912, 0, 0.249], ["Pd", "1a", 0.9015, 0, 0.6282], ["Pd", "1b", 0.185, 0.5, 0.7565], ["Pd", "1b", 0.6828, 0.5, 0.1166], ["As", "1a", 0.3057, 0, 0.5505], ["As", "1a", 0.784, 0, 0.3161], ["As", "1b", 0.2882, 0.5, 0.0835], ["As", "1b", 0.7465, 0.5, 0.7982]], "relaxed_in": "r²SCAN", "starting_structure": "a calculated one from the Open Quantum Materials Database"}, "ground_state": {"method": "r²SCAN", "program": "our DFT code", "energy_above_hull_meV_per_atom": 19, "magnetic_order": "none"}, "run_times": {"this_property": ["Our DFT code, r²SCAN single point with Bader charges (11 atoms, 480 k-points): 37 s on 16 vCPUs (AMD EPYC)."]}}